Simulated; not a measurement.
{"formula": "Cs6CdS4", "space_group": "P6_3mc", "property": "refractive index and optical absorption", "method": {"name": "r²SCAN+rVV10 by independent particles, moved to HSE06's gap, without excitons, local fields, phonons or spin–orbit coupling", "program": "dft", "known_error": "In our tests on 54 crystals with direct gaps over 1.2 eV, it missed the refractive index measured below the gap by 3% on average, while Abbe numbers were about a quarter too high, and absorption near the edge was often only half the measured."}, "notes": ["The onsets share the error of HSE06's gap. In our tests on 150 semiconductors to which it gave 1 to 4 eV, HSE06 missed the measured gap by 0.3 eV on average, and was up to about 1 eV too narrow in ionic ones.", "The remaining notes are on the crystal's structure and ground state.", "The gap in r²SCAN+rVV10 is typically 20 to 30% too narrow, by our tests."], "structure": {"cell": {"a": 10.709, "c": 8.299}, "sites": [["Cs", "6c", 0.1465, 0.8535, 0], ["Cs", "6c", 0.4698, 0.5302, 0.3168], ["Cd", "2b", "1/3", "2/3", 0.7033], ["S", "2b", "1/3", "2/3", 0.0169], ["S", "6c", 0.1993, 0.8007, 0.6085]], "relaxed_in": "r²SCAN+rVV10", "starting_structure": "a calculated one from the Alexandria database"}, "values": {"refractive_index_at_long_wavelengths": 1.97, "electronic_permittivity": 3.87, "refractive_index_at_589_nm": 2.06, "birefringence_at_long_wavelengths": 0.003, "birefringence_at_589_nm": 0.006, "abbe_number": 12, "onset_of_direct_absorption_at_1_per_μm_eV": 2.98, "onset_above_band_gap_eV": 0.18, "onset_of_direct_absorption_at_10_per_μm_eV": 3.85, "direct_absorption_at_589_nm_per_μm": 0, "efficiency_of_an_ideal_solar_cell_0.5_μm_thick_by_direct_absorption_percent": 4.5}, "ground_state": {"method": "r²SCAN+rVV10", "program": "dft", "energy_above_hull_meV_per_atom": 0, "magnetic_order": "none"}, "notes_on_the_results": {"notes": ["Every transition is moved up by 0.69 eV, which makes the least direct gap 2.80 eV, as in HSE06. That is also its band gap.", "The transition across r²SCAN+rVV10's least direct gap, at Γ, is forbidden or nearly so: its Kane energy 2|p|²/m is under 0.01 eV. The first transition at that point whose mean Kane energy is 1 eV or more lies 0.16 eV higher.", "Some polarisation reaches 1 per μm at 2.95 eV, and at 3.03 eV all of them do, a spread of 0.08 eV. By axis, it is first reached at 3.03 eV across c and 2.95 eV along c.", "Up to 10 eV, the mean ε₂, smoothed by 0.1 eV, has a peak of 4.7 at 5.9 eV.", "Sunlight (AM1.5G) offers 3.1 mA/cm² above the band gap of 2.80 eV, of which a film 500 nm thick on a mirror, with no reflection at its front, absorbs 2.0. With only the radiative loss of a perfect absorber with that gap, a film's efficiency would be 4.5%."]}, "run_times": {"this_property": ["HSE06 single point with band energies (22 atoms, 3×3×3 k-mesh, bands at 4 k-points): 53 s on 32 vCPUs (Intel Xeon).", "r²SCAN+rVV10 single point with independent-particle optics (22 atoms, 36 k-points, 237 bands, k·p interpolation between the k-points): 4.3 min on 4 vCPUs (Intel Xeon).", "r²SCAN+rVV10 single point with independent-particle optics (22 atoms, 36 k-points, 1 k-point for the optics, 46 empty bands): 2.3 min on 4 vCPUs (Intel Xeon).", "Together these used 55 vCPU-minutes."]}}